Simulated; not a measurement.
{"formula": "Na6H5F", "space_group": "C2/m", "property": "relaxed structure and formation energy", "method": {"name": "r²SCAN", "program": "dft", "known_error": "On compounds other than oxides and halides in our tests, it missed measured formation enthalpies by 0.06 eV per atom and volumes by 1.6% on average. Its competing phases and elements may have used any of our builds. Put on one zero, their energies agreed within 0.13 meV per atom in nine of ten, but about one magnetic run in fifty ended in another state."}, "notes": ["A learned potential took the relaxation's first steps, and DFT finished it. No distortion of lower symmetry was looked for, except any that an order of spins or orbitals brings, so the crystal may be unstable against one.", "The hull is built from a list of measured and predicted phases of these elements, in the same method. Most of those were relaxed by a learned potential and then loosely by DFT, which in a few left the potential's cell as it was.", "The formation energy leaves out zero-point energy, which matters with so much hydrogen.", "A label such as Na1 counts that element's sites, in the structure's order.", "The formation energy is relative to bcc Na, H₂ molecules and F₂ molecules.", "Our list of phases has no other structure of this formula, so none was compared.", "The gap in r²SCAN is typically 20 to 30% too narrow, by our tests."], "values": {"formation_energy_eV_per_atom": -0.728, "energy_above_hull_meV_per_atom": 4, "cohesive_energy_eV_per_atom": 2.31, "band_gap_eV": 4.7, "gap_is_direct": false, "least_direct_gap_eV": 5.01, "density_g_per_cm3": 1.67, "volume_Å3_per_atom": 13.42, "magnetic_order": "none", "dimensions_of_bonding": 3, "is_polar": false, "nearest_neighbours_Å": {"Na–F": 2.33, "Na–H": 2.37}, "neighbours": {"Na1": "1 F at 2.33 Å and 5 H (2 at 2.37, 2 at 2.38 and 1 at 2.42 Å) [NaFH₅ octahedron]", "Na2": "1 F at 2.35 Å and 5 H at 2.37 to 2.41 Å [NaFH₅ octahedron]", "H1": "6 Na (4 at 2.37 and 2 at 2.42 Å)", "H2": "6 Na (4 at 2.37 and 2 at 2.41 Å)", "H3": "6 Na (4 at 2.38 and 2 at 2.39 Å)", "F": "6 Na (2 at 2.33 and 4 at 2.35 Å)"}, "shortest_distances_of_other_pairs_Å": {"Na–Na": 3.3}, "lowest_mixture_of_other_formulas": [{"formula": "NaH", "space_group": "Fm-3m", "share_of_atoms": 0.833, "formation_energy_eV_per_atom": -0.288, "structure_is_from": "the Materials Project"}, {"formula": "NaF", "space_group": "Fm-3m", "share_of_atoms": 0.167, "formation_energy_eV_per_atom": -2.951, "structure_is_from": "the Materials Project"}], "energy_above_that_mixture_meV_per_atom": 4}, "structure": {"cell": {"a": 5.822, "b": 10.082, "c": 5.822, "beta": 109.52}, "sites": [["Na", "4i", 0.2544, 0, 0.7454], ["Na", "8j", 0.2467, 0.336, 0.7485], ["H", "2a", 0, 0, 0], ["H", "4g", 0, 0.3338, 0], ["H", "4h", 0, 0.1668, 0.5], ["F", "2d", 0, 0.5, 0.5]], "relaxed_in": "r²SCAN", "before_relaxation": {"source": "a calculated one from the Alexandria database", "space_group": "C2/m", "cell": {"a": 5.882, "b": 10.184, "c": 5.881, "beta": 109.5}, "sites": [["Na", "4i", 0.2531, 0, 0.747], ["Na", "8j", 0.248, 0.3352, 0.7492], ["H", "2a", 0, 0, 0], ["H", "4g", 0, 0.3335, 0], ["H", "4h", 0, 0.1666, 0.5], ["F", "2d", 0, 0.5, 0.5]]}}, "notes_on_the_results": {"notes": ["Through its 5 H and 1 F, each Na shares edges with 12 Na, and corners with 6 Na (Na–F/H–Na 179 to 180°).", "The relaxed crystal is itself among the listed phases, one from Alexandria.", "No moments survive from a start with parallel spins.", "The band gap is indirect, from a point near k = (0.31, 0, 0.31) to a point near k = (0.65, 0, −0.52). The least direct gap lies at a point near k = (0, 0.85, 0). Here k is in the reciprocal axes of the conventional cell."]}, "run_times": {"relaxation_and_ground_state": ["The learned potential PET-MAD, first guess at the structure, which DFT may not use (12 atoms): 10 s on 4 vCPUs (Intel Xeon).", "r²SCAN single point, 2 runs (12 atoms): 7 s (4×4×4 k-mesh, spin-polarised) and 10 s (252 k-points) on 4 vCPUs (AMD EPYC).", "r²SCAN relaxation (12 atoms, 4×4×4 k-mesh, 5 steps): 9 s on 4 vCPUs (AMD EPYC).", "r²SCAN single point with band energies, 3 runs (12 atoms, 63 k-points): from 6 s (bands at 43 k-points) to 11 s (bands at 96 k-points) on 4 vCPUs (AMD EPYC), summing to 24 s.", "Together these used 4.0 vCPU-minutes."]}}